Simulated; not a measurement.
{"formula": "Na2CuP2O7", "space_group": "P2_1/c", "property": "a calculation that gave no result", "of": {"calculation": "magnetocrystalline anisotropy", "settings": {"functional": "r2SCAN", "self-consistent": false}}, "method": {"name": "magnetocrystalline anisotropy, for the crystal as relaxed in r²SCAN+U (U = 3 eV on Cu)", "program": "dft"}, "notes": ["The remaining notes are on the crystal's structure and ground state.", "In our tests on ten oxides and oxychlorides of divalent Cu, the gap in r²SCAN with a U missed measured ones by 0.4 eV on average, and was from 1.0 too narrow to 0.4 too wide.", "r²SCAN+U can choose the wrong magnetic order, or give one to a crystal that really has none."], "caution": "The crystal's structure or ground state is in some doubt; see the notes after the results.", "structure": {"cell": {"a": 5.092, "b": 13.436, "c": 9.953, "beta": 117.87}, "sites": [["Na", "4e", 0.0801, 0.2087, 0.3472], ["Na", "4e", 0.4133, 0.1118, 0.1316], ["Cu", "4e", 0.446, 0.1584, 0.7429], ["P", "4e", 0.0213, 0.5365, 0.7268], ["P", "4e", 0.2286, 0.6802, 0.9564], ["O", "4e", 0.0853, 0.5679, 0.2876], ["O", "4e", 0.0782, 0.2241, 0.5851], ["O", "4e", 0.1742, 0.5646, 0.9079], ["O", "4e", 0.2277, 0.1148, 0.8513], ["O", "4e", 0.2626, 0.5512, 0.6775], ["O", "4e", 0.3555, 0.7261, 0.858], ["O", "4e", 0.4363, 0.6865, 0.1239]], "relaxed_in": "r²SCAN+U (U = 3 eV on Cu)", "starting_structure": "a measured one from the Crystallography Open Database"}, "ground_state": {"method": "r²SCAN+U", "program": "dft", "energy_above_hull_meV_per_atom": 0, "magnetic_order": "ferromagnetic", "kind_of_order_is_decided_in_this_method": false}, "notes_on_the_results": {"notes": ["The anisotropy is not settled, since second variation couldn't be solved, and self-consistent runs alone aren't made for an order of so low a symmetry. The finest k-mesh has 20 points, with a smearing of 0.05 eV.", "The remaining notes are on the crystal's structure and ground state.", "The magnetic order is undecided, since the lowest states are too close to rank with confidence.", "The gap depends on the order: in r²SCAN+U and on the same k-points, another state, with opposed spins and no net moment, has a gap that is 0.13 eV wider."]}, "run_times": {"this_calculation": ["r²SCAN single point with force-theorem magnetic anisotropy, stopped by an error (48 atoms, 20 k-points, spin-polarised): 1.7 min on 16 vCPUs (AMD EPYC).", "r²SCAN single point (48 atoms, 20 k-points, spin-polarised): 82 s on 16 vCPUs (Intel Xeon).", "pymatgen, Ewald sums of magnetic dipoles: 1 s on 4 vCPUs (AMD EPYC).", "Together these used 49 vCPU-minutes."]}}